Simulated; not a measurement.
{"formula": "YOF", "space_group": "Fddd", "property": "elastic stiffness", "method": {"name": "r²SCAN, from the stresses under strains of about 1% with the atoms relaxed, at 0 K", "program": "dft", "known_error": "In our tests of r²SCAN on semiconductors and insulators without moments, the bulk modulus was typically 6% from the measured one (167 crystals), and the shear modulus 4%, mostly too high (57)."}, "notes": ["The constants are the independent ones, in Voigt's notation, with x along a and y in the plane of a and b.", "The first three moduli are a polycrystal's, as Hill's means of Reuss's and Voigt's bounds, and they give the sound speeds and the Debye temperature. The hydrostatic bulk modulus is a single crystal's, in the limit of zero pressure. The minimum conductivity is Cahill's estimate of what vibrations alone would carry in the same solid fully disordered, at high temperature, and isn't the crystal's.", "An elastically stable crystal can still have unstable vibrations.", "The remaining notes are on the crystal's structure and ground state.", "The gap in r²SCAN is typically 20 to 30% too narrow, by our tests."], "structure": {"origin_choice": 2, "cell": {"a": 7.367, "b": 8.742, "c": 10.716}, "sites": [["Y", "16f", 0.125, 0.4248, 0.125], ["O", "16g", 0.125, 0.125, 0.4919], ["F", "16c", 0, 0, 0]], "relaxed_in": "r²SCAN", "starting_structure": "a calculated one from the Open Quantum Materials Database"}, "values": {"bulk_modulus_GPa": 135, "shear_modulus_GPa": 59.0, "young_modulus_GPa": 154, "poisson_ratio": 0.31, "elastically_stable": true, "elastic_constants_GPa": {"C11": 172, "C12": 108, "C13": 82.1, "C22": 225, "C23": 111, "C33": 238, "C44": 87.5, "C55": 49.0, "C66": 56.0}, "density_g_per_cm3": 4.77, "hydrostatic_bulk_modulus_GPa": 133, "bulk_modulus_bounds_GPa": [133, 137], "shear_modulus_bounds_GPa": [57.2, 60.8], "universal_anisotropy_index": 0.35, "bulk_over_shear_modulus": 2.29, "young_moduli_along_x_y_z_GPa": [116, 140, 176], "linear_compressibilities_along_x_y_z_per_TPa": [3.8, 1.56, 2.17], "longitudinal_sound_speed_km_per_s": 6.69, "transverse_sound_speed_km_per_s": 3.52, "mean_sound_speed_km_per_s": 3.93, "debye_temperature_K": 481, "minimum_lattice_thermal_conductivity_W_per_m_K": 1.3}, "measured": ["Measured on YOF (rhombohedral, R-3m): density 5.23 g/cm³ (powder, X-ray density, X-ray diffraction)."], "ground_state": {"method": "r²SCAN", "program": "dft", "energy_above_hull_meV_per_atom": 64, "magnetic_order": "none"}, "notes_on_the_results": {"notes": ["The remaining notes are on the crystal's structure and ground state.", "The crystal lies 64 meV per atom above another structure of this formula, a measured one (COD 2106385) in space group R-3m."]}, "run_times": {"this_property": ["r²SCAN relaxation in a fixed cell for the elastic constants, 6 runs (12 atoms, 5×5×5 k-mesh, 4 steps): 8 to 11 s each on 16 vCPUs (AMD EPYC), summing to 56 s."]}}